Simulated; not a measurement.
{"formula": "Li2ScPuO6", "space_group": "R3", "property": "magnetic ground state among collinear orders", "method": {"name": "r²SCAN", "program": "dft", "known_error": "On compounds of Ce, Yb and the actinides in our tests, it told rightly whether a magnet has a net moment or is an antiferromagnet in 29 of 41, and gave moments to 30 of 43 that have no magnetic order."}, "notes": ["The moments are spins alone, and a site's is that within a sphere whose radius is about 0.4 of its atom's shortest bond.", "A label such as O1 counts that element's sites, in the structure's order.", "The values with spin–orbit coupling rest on a further run, with no atom moved and the spins started along c. All the others leave it out. A small change in an actinide's spin doesn't show that the coupling matters little.", "A partly filled 5f shell has several states in r²SCAN, and a calculation can end in one that is up to 0.1 eV per atom above the lowest, with another gap and another ranking of the magnetic orders.", "The moments on plutonium are the spins alone, without the orbital moment, which opposes the spin and is usually as large or larger. The real moments on plutonium, and their order, may be quite different, or they may vanish.", "r²SCAN puts the filled 5f levels of plutonium too high and the empty ones too low, so the real gap may be much wider than r²SCAN's, as it was by 1.5 to 2 eV in our tests of three dioxides.", "With spin–orbit coupling a gap in r²SCAN is usually too narrow, so it needn't be nearer the real one than the gap without."], "caution": "Some of these results are doubtful; see the notes after them.", "structure": {"cell": {"a": 5.241, "c": 14.164}, "sites": [["Li", "3a", 0, 0, 0], ["Li", "3a", 0, 0, 0.4875], ["Sc", "3a", 0, 0, 0.2102], ["Pu", "3a", 0, 0, 0.706], ["O", "9b", 0.0334, 0.3359, 0.7824], ["O", "9b", 0.0383, 0.6833, 0.2875]], "relaxed_in": "r²SCAN", "starting_structure": "a calculated one from the Alexandria database"}, "values": {"magnetic_order": "antiferromagnetic", "kind_of_order_is_decided_in_this_method": false, "net_moment_μB_per_formula_unit": 0.0, "site_moments_μB": {"Pu": [1.17, -1.17], "O1": [0.06, -0.06], "O2": [0.06, -0.06]}, "with_spin_orbit": {"sizes_of_spin_moments_μB": {"Pu": 1.08}}, "without_it_on_the_same_k_points": {"sizes_of_spin_moments_μB": {"Pu": 1.17}}, "list_of_orders": [{"order": "the ground state's order (spins opposed in none of the Pu–Pu pairs at 5.24 Å and all at 5.61 Å)", "energy_meV_per_magnetic_atom": -0.4}, {"order": "spins opposed in 2/3 of the Pu–Pu pairs at 5.24 Å and 1/3 at 5.61 Å", "energy_meV_per_magnetic_atom": -0.2}, {"order": "parallel spins", "energy_meV_per_magnetic_atom": 0}, {"order": "spins opposed in 2/3 of the Pu–Pu pairs at 5.24 Å and 2/3 at 5.61 Å", "energy_meV_per_magnetic_atom": 0.7}]}, "ground_state": {"method": "r²SCAN", "program": "dft", "energy_above_hull_meV_per_atom": 42}, "notes_on_the_results": {"notes": ["By their coarse meshes of k-points, the list's energies can be several meV off.", "The magnetic order is undecided, since the lowest states are too close to rank with confidence. One of them has a net moment of 1.0 μB per formula unit, and the values are for another. Spins are parallel out to 5.24 Å, and opposed in all of the Pu–Pu pairs at 5.61 Å and in all at 7.68 Å. The spins form alternating (001) layers, 4.7 Å apart.", "This is the lowest state found from five collinear starts. The list's distances and energies, per Pu, are from rougher runs with fewer k-points, on the structure relaxed from parallel spins. With the full k-points, and relaxed only where that promised a gain, this state lies 0.4 meV per Pu below parallel spins. Relaxing this order promised next to no gain, so its structure is the one to which the parallel start relaxed. The gap depends on the order: in r²SCAN and on the same k-points, another state, with a net moment of 1.0 μB per formula unit, has a gap that is 0.07 eV narrower. The list leaves out the state without moments, which lies at +695."]}}